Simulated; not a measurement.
{"formula": "Eu3Al2As4", "space_group": "C2/c", "property": "orbital make-up of the electronic states", "method": {"name": "r²SCAN+rVV10, with Löwdin's projections of the states", "program": "our DFT code", "known_error": "In our tests on 61 crystals, our DFT code and VASP agreed within 0.05 eV on a centre and 1 point on a share nine times in ten, but another choice of orbitals often changes a share by 10 to 60% of itself, and typically moves a centre by 0.1 eV, or by 0.3 for an early metal's d and 0.7 for a metal's p."}, "notes": ["Our DFT code projects the states on free atoms' orbitals, made orthogonal by Löwdin's method, and our own script averages over energy, so counts and shares are approximate.", "A shell's centre is the mean energy of the middle 80% of its filled states, over all its element's atoms, and its marks are the means around their 10% and 90% points. Its count includes its share of the bonds, so a formally empty shell has one too.", "Energies are from the Fermi level, and states are counted down to −12 eV, or −17 for Eu 5d, Al 3p, As 4s and As 4p. A shell may have gaps between its marks, so its centre is a mean and needn't be a level. Weight in a distant band can pull a mark far out, and the centre too.", "Densities of states are of both spins, and are converged to about 5%, except beside narrow peaks and in dips. Those at the Fermi level are averaged over about 0.1 eV, so beside a steep edge they take in its tail.", "The rest of the states lies in shells that aren't named, such as most elements' outer s, or in no orbital, as between the atoms. Most metals' empty p shells aren't projected on, so their neighbours' counts and shares take in part of that weight.", "The d shell of Eu is wide enough to take in part of the neighbours' states, so its weight in the filled states and at the Fermi level can be too high.", "These states are calculated without spin–orbit coupling, which would split Eu 4f.", "The remaining notes are on the crystal's structure and ground state.", "r²SCAN can make the volume of a compound of divalent Eu 5% too small."], "caution": "The crystal's structure or ground state is in some doubt; see the notes after the results.", "structure": {"cell": {"a": 13.251, "b": 10.296, "c": 6.667, "beta": 90.59}, "sites": [["Eu", "4e", 0, 0.0983, 0.25], ["Eu", "8f", 0.1204, 0.3722, 0.9689], ["Al", "8f", 0.2049, 0.1243, 0.5849], ["As", "8f", 0.1131, 0.3267, 0.4749], ["As", "8f", 0.1569, 0.0857, 0.9339]], "relaxed_in": "r²SCAN+rVV10", "starting_structure": "a calculated one from the Materials Project"}, "values": {"filled_shells": {"Eu 5d": {"electrons_per_atom": 1.4, "centre_eV": null, "lower_mark_eV": null, "upper_mark_eV": -1.5}, "Eu 4f": {"electrons_per_atom": 6.9, "centre_eV": -0.39, "lower_mark_eV": -0.5, "upper_mark_eV": -0.3}, "Al 3p": {"electrons_per_atom": 1.8, "centre_eV": null, "lower_mark_eV": null, "upper_mark_eV": -2.6}, "As 4s": {"electrons_per_atom": 1.4, "centre_eV": -11.51, "lower_mark_eV": -12.4, "upper_mark_eV": -8.2}, "As 4p": {"electrons_per_atom": 3.9, "centre_eV": -3.24, "lower_mark_eV": -5.6, "upper_mark_eV": -2.0}}, "states_at_the_fermi_level_per_eV_per_atom": 0.048, "mean_states_per_eV_per_atom_in_ranges_from_the_fermi_level": {"−1.5 to 0 eV": 1.56, "−0.3 to 0 eV": 1.12, "0 to 0.3 eV": 0.13, "0 to 1.5 eV": 0.4}, "shares_at_the_fermi_level_percent": {"Eu 4f": 57, "Eu 5d": 26, "As 4p": 9, "Al 3p": 3, "As 4s": 1, "the rest": 3}, "states_at_the_fermi_level_per_eV_per_atom_of_its_element": {"Eu 5d": 0.038, "Eu 4f": 0.083, "Al 3p": 0.007, "As 4s": 0.001, "As 4p": 0.01}}, "ground_state": {"method": "r²SCAN+rVV10", "program": "our DFT code", "energy_above_hull_meV_per_atom": 0, "magnetic_order": "ferromagnetic"}, "notes_on_the_results": {"notes": ["Part of Eu 5d lies far down, among the s bands, which pull its lower mark down to −11.5 eV, and can pull its centre too, which comes out at −4.24 eV, so neither is given as a value.", "Part of Al 3p lies far down, among the s bands, which pull its lower mark down to −11.6 eV, and can pull its centre too, which comes out at −5.76 eV, so neither is given as a value.", "Within 1.5 eV of the Fermi level the density of states, per eV and atom and averaged over about 0.1 eV, is highest (9.01) at −0.40 eV. It stays above half of that from −0.53 to −0.28 eV. Unaveraged, it is under 0.002, as in a gap or a very light band, from about −1.13 to −0.53 eV.", "The remaining notes are on the crystal's structure and ground state.", "r²SCAN puts europium's filled 4f states too high, which often closes a gap, and then makes its magnetic order unreliable. In that functional the crystal's electrons nearly fill whole bands, so the real one may well be a semiconductor.", "r²SCAN+rVV10 can choose the wrong magnetic order in a metal."]}, "run_times": {"this_property": ["Our DFT code, r²SCAN+rVV10 single point with density of states (18 atoms, 150 k-points, 640-point k-mesh for the density of states, spin-polarised): 4.2 min on 16 vCPUs (AMD EPYC)."]}}